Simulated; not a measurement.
{"formula": "Hg2P3Cl", "space_group": "C2/c", "property": "Seebeck coefficient against doping and temperature", "of": {"carriers": "electrons"}, "method": {"name": "Boltzmann equation at a constant relaxation time, on r²SCAN's bands with spin–orbit coupling", "program": "The DFT code and BoltzTraP2 26.3.1", "known_error": "In our only tests with gaps over 1 eV in r²SCAN, on three oxides and TiCoSb, whose gaps reach 2.2 eV, it fell short of all 14 measured coefficients, typically by a third."}, "notes": ["BoltzTraP2 interpolated the bands from 379 k-points that symmetry leaves distinct, and misses further points near the edges by about 1 meV.", "Each mass is that of one parabolic band with as many electrons and the same conductivity or Seebeck coefficient.", "The values without an axis are for grains of all orientations side by side. In so low a symmetry the axes are the conductivity's principal ones, which are found anew at each doping and temperature.", "While one sign of carrier conducts, the coefficient depends on how the relaxation time changes with energy, and not on its length. The second set of values has scattering in proportion to the density of states, which in doped crystals missed measurements by more, nearly always falling short, and sometimes had the wrong sign.", "Doping only moves the Fermi level in the static crystal's bands, which is crude at 10²¹ per cm³. Phonon drag and polarons are left out, and whether the crystal can be so doped or so heated isn't calculated.", "The remaining notes are on the crystal's structure and ground state.", "The gap in r²SCAN is typically 20 to 30% too narrow, by our tests."], "values": {"net_doping_per_cm3": [1e+18, 1e+19, 1e+20, 1e+21], "seebeck_coefficient_microvolt_per_K": {"300 K": [-420, -228, -79, -42], "600 K": [-516, -321, -146, -77], "900 K": [-588, -392, -211, -108]}, "seebeck_coefficient_with_scattering_by_density_of_states_microvolt_per_K": {"300 K": [-364, -177, -40, 25], "600 K": [-452, -257, -81, 26], "900 K": [-507, -310, -123, 10]}, "seebeck_coefficient_by_axis_microvolt_per_K": {"best conducting": {"300 K": [-420, -228, -78, -43], "600 K": [-512, -316, -139, -80], "900 K": [-576, -380, -197, -109]}, "second": {"300 K": [-422, -230, -82, -56], "600 K": [-522, -327, -154, -91], "900 K": [-598, -402, -220, -93]}, "third": {"300 K": [-419, -227, -77, -26], "600 K": [-515, -320, -147, -59], "900 K": [-592, -396, -217, -120]}}, "conductivity_over_relaxation_time_1e18_per_ohm_m_s": {"300 K": [0.075, 0.74, 6.5, 32], "600 K": [0.065, 0.64, 5.7, 31], "900 K": [0.053, 0.53, 4.8, 29]}, "conductivity_over_relaxation_time_by_axis_1e18_per_ohm_m_s": {"best conducting": {"300 K": [0.091, 0.9, 7.8, 39], "600 K": [0.078, 0.77, 6.8, 37], "900 K": [0.062, 0.61, 5.5, 34]}, "second": {"300 K": [0.07, 0.69, 6.2, 29], "600 K": [0.063, 0.62, 5.7, 29], "900 K": [0.053, 0.53, 4.9, 27]}, "third": {"300 K": [0.063, 0.62, 5.3, 28], "600 K": [0.054, 0.53, 4.7, 28], "900 K": [0.045, 0.44, 4.0, 27]}}, "undoped_seebeck_coefficient_microvolt_per_K": {"900 K": -225}, "undoped_seebeck_coefficient_with_scattering_by_density_of_states_microvolt_per_K": {"900 K": -539}, "undoped_seebeck_coefficient_by_axis_microvolt_per_K": {"best conducting": {"900 K": -142}, "second": {"900 K": -344}, "third": {"900 K": -204}}, "undoped_conductivity_over_relaxation_time_1e18_per_ohm_m_s": {"900 K": 0.0015}, "undoped_conductivity_over_relaxation_time_by_axis_1e18_per_ohm_m_s": {"best conducting": {"900 K": 0.0018}, "second": {"900 K": 0.0015}, "third": {"900 K": 0.0013}}, "undoped_carriers_of_each_sign_per_cm3": {"900 K": 1.8e+16}, "fermi_level_above_the_conduction_band_bottom_eV": {"300 K": [-0.06, 0.01, 0.12, 0.38], "600 K": [-0.18, -0.06, 0.1, 0.36], "900 K": [-0.33, -0.15, 0.05, 0.33]}, "conductivity_mass_in_electron_masses": {"300 K": [0.38, 0.38, 0.44, 0.88], "600 K": [0.43, 0.44, 0.49, 0.9], "900 K": [0.53, 0.53, 0.59, 0.96]}, "seebeck_mass_in_electron_masses": {"300 K": [0.56, 0.57, 0.59, 1.4], "600 K": [0.6, 0.6, 0.63, 1.3], "900 K": [0.7, 0.7, 0.76, 1.3]}, "highest_power_factor_over_relaxation_time_1e10_W_per_m_K2_s": {"300 K": 5.7, "600 K": 19, "900 K": 34}, "doping_at_that_power_factor_per_cm3": {"300 K": 1e+21, "600 K": 1e+21, "900 K": 1e+21}, "seebeck_coefficient_at_that_power_factor_microvolt_per_K": {"300 K": -42, "600 K": -77, "900 K": -108}, "with_a_coefficient_of_at_least_100_microvolt_per_K": {"highest_power_factor_over_relaxation_time_1e10_W_per_m_K2_s": {"300 K": 4.6, "600 K": 12}, "doping_at_that_power_factor_per_cm3": {"300 K": 4e+19, "600 K": 1e+20}, "seebeck_coefficient_at_that_power_factor_microvolt_per_K": {"300 K": -136, "600 K": -137}}, "gap_of_these_bands_eV": 1.37}, "structure": {"cell": {"a": 7.902, "b": 8.888, "c": 7.697, "beta": 97.99}, "sites": [["Hg", "8f", 0.2238, 0.1352, 0.1673], ["P", "4e", 0, 0.306, 0.25], ["P", "8f", 0.117, 0.4426, 0.4736], ["Cl", "4e", 0, 0.8722, 0.25]], "relaxed_in": "r²SCAN", "starting_structure": "a calculated one from the Materials Project"}, "ground_state": {"method": "r²SCAN", "program": "dft", "energy_above_hull_meV_per_atom": 0, "magnetic_order": "none"}, "notes_on_the_results": {"notes": ["The bands have a gap of 1.37 eV, against a gap of 1.38 eV without spin–orbit coupling.", "Within 0.3 eV of their bottom, the conduction bands have minima at a point near k = (0, 0.6, 0) (2 valleys). Here k is in the reciprocal axes of the conventional cell. Valleys with a barrier of under 15 meV between them count as one.", "The undoped values hang on the gap, and the coefficient above all on the assumption that electrons and holes have the same relaxation time. At 900 K they hold only for a perfect crystal, since a real one's defects can outnumber so few carriers. At 300 and 600 K the gap is too wide for the sums to give them.", "The highest power factor is sought among the dopings of 10¹⁷ to 10²¹ per cm³ that give the coefficient the carriers' own sign, and leave the Fermi level within 0.5 eV of the gap. At 300, 600 and 900 K it is still rising at one of those limits. At 300 and 600 K its coefficient is under 100 μV/K in size, so the carriers' own conduction of heat would leave a poor thermoelectric."]}, "run_times": {"this_property": ["r²SCAN+SOC single point with band energies, 3 runs (12 atoms, 36 k-points): from 18 s (bands at 57 k-points) to 46 s (bands at 228 k-points) on 16 vCPUs (AMD EPYC), summing to 99 s.", "BoltzTraP2, band interpolation and Boltzmann transport (12 atoms, 8 bands, 379 irreducible k-points): 5 s on 4 vCPUs (AMD EPYC).", "BoltzTraP2, band interpolation and search for valleys (12 atoms, 8 bands, 379 irreducible k-points): 3 s on 4 vCPUs (AMD EPYC).", "Together these used 27 vCPU-minutes."]}}